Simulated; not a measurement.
{"formula": "RhPd2Ga8", "space_group": "C2/m", "property": "relaxed structure and formation energy", "method": {"name": "r²SCAN", "program": "dft", "known_error": "On alloys and other crystals with few anions or none in our tests, it missed measured formation enthalpies by 0.05 eV per atom and volumes by 1.5% on average. Its competing phases and elements may have used any of our builds. Put on one zero, their energies agreed within 0.13 meV per atom in nine of ten, but about one magnetic run in fifty ended in another state."}, "notes": ["A learned potential took the relaxation's first steps, and DFT finished it. No distortion of lower symmetry was looked for, except any that an order of spins or orbitals brings, so the crystal may be unstable against one.", "The hull is built from a list of measured and predicted phases of these elements, in the same method. Most of those were relaxed by a learned potential and then loosely by DFT, which in a few left the potential's cell as it was.", "In our tests the cohesive energies of 22 transition metals missed by 0.4 eV per atom on average, and a compound carries its elements' errors in proportion.", "The states at the Fermi level are averaged over about 0.1 eV.", "A label such as Ga1 counts that element's sites, in the structure's order.", "The formation energy is relative to fcc Rh, fcc Pd (ferromagnetic in r²SCAN, unlike the real metal; the moments lower that metal by about 10 meV per Pd atom) and α-Ga.", "Our list of phases has no other structure of this formula, so none was compared."], "structure": {"cell": {"a": 17.293, "b": 4.012, "c": 5.277, "beta": 102.44}, "sites": [["Rh", "2a", 0, 0, 0], ["Pd", "4i", 0.3058, 0, 0.3751], ["Ga", "4i", 0.1128, 0, 0.7794], ["Ga", "4i", 0.136, 0, 0.307], ["Ga", "4i", 0.2842, 0, 0.8693], ["Ga", "4i", 0.4798, 0, 0.7107]], "relaxed_in": "r²SCAN", "before_relaxation": {"source": "a calculated one from the Alexandria database", "space_group": "C2/m", "cell": {"a": 17.267, "b": 4.096, "c": 5.386, "beta": 104.33}, "sites": [["Rh", "2a", 0, 0, 0], ["Pd", "4i", 0.3087, 0, 0.3674], ["Ga", "4i", 0.1085, 0, 0.7694], ["Ga", "4i", 0.1403, 0, 0.3064], ["Ga", "4i", 0.2839, 0, 0.8645], ["Ga", "4i", 0.4753, 0, 0.7072]]}}, "values": {"formation_energy_eV_per_atom": -0.358, "energy_above_hull_meV_per_atom": 60, "cohesive_energy_eV_per_atom": 3.66, "band_gap_eV": 0.0, "states_at_fermi_level_per_eV_per_atom": 0.32, "unenhanced_sommerfeld_coefficient_mJ_per_K2_per_mol_of_atoms": 0.75, "density_g_per_cm3": 8.11, "volume_Å3_per_atom": 16.25, "magnetic_order": "none", "dimensions_of_bonding": 3, "is_polar": false, "nearest_neighbours_Å": {"Ga–Ga": 2.47, "Rh–Ga": 2.48, "Pd–Ga": 2.61}, "neighbours": {"Rh": "8 Ga (2 at 2.48, 4 at 2.50 and 2 at 2.55 Å) [cube]", "Pd": "10 Ga at 2.61 to 3.15 Å", "Ga1": "1 Rh at 2.48 Å, 7 Ga at 2.61 to 3.03 Å and 2 Pd at 2.68 Å", "Ga2": "1 Rh at 2.55 Å, 6 Ga at 2.61 to 2.82 Å and 3 Pd (2 at 2.67 and 1 at 2.88 Å)", "Ga3": "4 Pd (1 at 2.61, 2 at 2.69 and 1 at 2.71 Å) and 7 Ga at 2.71 to 3.03 Å", "Ga4": "6 Ga (1 at 2.47 and 5 at 2.82 to 3.01 Å), 2 Rh at 2.50 Å and 1 Pd at 3.15 Å"}, "shortest_distances_of_other_pairs_Å": {"Pd–Pd": 3.25}, "lowest_mixture_of_other_formulas": [{"formula": "Rh4Ga21", "space_group": "Cmce", "share_of_atoms": 0.505, "formation_energy_eV_per_atom": -0.308, "structure_is_from": "the Materials Project"}, {"formula": "Pd2Ga3", "space_group": "P-3m1", "share_of_atoms": 0.455, "formation_energy_eV_per_atom": -0.538, "structure_is_by_analogy": true}, {"formula": "RhGa3", "space_group": "Cmcm", "share_of_atoms": 0.04, "formation_energy_eV_per_atom": -0.449}], "energy_above_that_mixture_meV_per_atom": 60}, "notes_on_the_results": {"notes": ["No moments survive from a start with parallel spins."]}, "run_times": {"relaxation_and_ground_state": ["The learned potential PET-MAD, first guess at the structure, which DFT may not use (11 atoms): 20 s on 4 vCPUs (AMD EPYC).", "r²SCAN single point, 2 runs (11 atoms): 19 s (200 k-points, light settings) and 23 s (64 k-points, spin-polarised) on 4 vCPUs (Intel Xeon).", "r²SCAN single point, 2 runs (11 atoms): 7 s (200 k-points, spin-polarised, light settings) and 10 s (630 k-points) on 16 vCPUs (AMD EPYC).", "r²SCAN relaxation, 2 runs (11 atoms): 16 s (243 k-points, 8 steps) and 25 s (630 k-points, 6 steps) on 16 vCPUs (AMD EPYC).", "r²SCAN single point with band energies (11 atoms, 240 k-points, bands at 341 k-points): 16 s on 16 vCPUs (AMD EPYC).", "Together these used 24 vCPU-minutes."]}}